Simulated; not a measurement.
{"formula": "C4H6AgN3", "space_group": "I-42d", "property": "second-order optical susceptibility", "method": {"name": "r²SCAN perturbation theory to third order, for the electrons at low frequency with the ions held, on the structure from r²SCAN+rVV10", "program": "The DFT code, with our own scripts for the figures over directions", "known_error": "In our tests on 17 crystals with gaps over 1.5 eV in r²SCAN, a main entry was typically 15% from the one measured with infrared light and at worst 3 times it, in NaNO₂, and small entries were far rougher."}, "notes": ["The response has local fields but no excitons, and keeps r²SCAN's own gap, which is about 3.2 eV on its k-mesh, though a mesh can miss the band edges.", "d is half of χ⁽²⁾, in Voigt's notation with x, y and z along a, b and c. Symmetry, and Kleinman's at low frequency, gives the entries that aren't listed, and all change sign in the inverted crystal.", "A powder's d is Kurtz and Perry's root mean square over orientations, which ignores phase matching. The largest d is a size, without its sign.", "Miller's ratio is the powder's d over the cube of the mean linear susceptibility.", "The groups that contain hydrogen are held in one orientation here. In a real crystal such groups often turn or are disordered, which can average their share of the effect away.", "The remaining notes are on the crystal's structure and ground state.", "The gap in r²SCAN+rVV10 is typically 20 to 30% too narrow, by our tests."], "caution": "Some of these results are doubtful; see the notes after them.", "structure": {"cell": {"a": 14.864, "c": 4.901}, "sites": [["Ag", "8d", 0.1836, 0.25, 0.125], ["C", "16e", 0.0027, 0.639, 0.5018], ["C", "16e", 0.0325, 0.7025, 0.2869], ["N", "8d", 0.0233, 0.25, 0.125], ["N", "16e", 0.1183, 0.7194, 0.2301], ["H", "16e", 0.0483, 0.17, 0.6186], ["H", "16e", 0.0278, 0.0789, 0.8372], ["H", "16e", 0.0597, 0.619, 0.6281]], "relaxed_in": "r²SCAN+rVV10", "starting_structure": "a measured one from the Crystallography Open Database"}, "values": {"powder_d_pm_per_V": 0.4, "largest_d_with_pump_and_harmonic_polarised_alike_pm_per_V": 0.54, "light_polarised_for_that_d": "at θ = 55° from z and φ = 45° from x", "d_pm_per_V": {"d14": -0.47}, "refractive_indices_for_light_polarised": {"across c": 1.762, "along c": 1.712}, "miller_ratio_pm_per_V": 0.046}, "ground_state": {"method": "r²SCAN+rVV10", "program": "dft", "energy_above_hull_meV_per_atom": 179, "magnetic_order": "none"}, "notes_on_the_results": {"notes": ["A polar vibration, at 24 cm⁻¹, is too near zero to tell whether the crystal would distort.", "The remaining notes are on the crystal's structure and ground state.", "Its volume ends 7% smaller than in the measured structure from which it began.", "Learned potentials relaxed some other structures of this formula and put them higher, and DFT didn't calculate them, so one may still be lower."]}, "run_times": {"this_property": ["r²SCAN DFPT Raman tensors and χ⁽²⁾ with their ground state (56 atoms, 24 k-points, further k-points of its own for the field's response): 3.2 min on 16 vCPUs (Intel Xeon)."]}}